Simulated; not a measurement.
{"formula": "ZnGa2Se4", "space_group": "P-42m", "property": "band gap", "method": {"name": "HSE06, without phonons or spin–orbit coupling, but for the values that name the coupling", "program": "dft", "known_error": "In our tests on 150 semiconductors to which it gave 1 to 4 eV, HSE06 missed the measured gap by 0.3 eV on average, and was up to about 1 eV too narrow in ionic ones."}, "notes": ["The change that spin–orbit coupling makes to the gap is from HSE06 made self-consistent with it.", "In our tests on 16 gaps under 4 eV, HSE06 with the coupling was 0.2 eV narrower than measured on average, and it can be 1 eV narrower in an ionic crystal."], "caution": "The crystal's structure or ground state is in some doubt; see the notes after the results.", "values": {"band_gap_eV": 2.18, "gap_type": "direct", "valence_top_at": "Γ", "conduction_bottom_at": "Γ", "least_direct_gap_eV": 2.18, "band_gap_with_spin_orbit_eV": 2.04, "least_direct_gap_with_spin_orbit_eV": 2.04}, "measured": ["Measured on ZnGa2Se4 (phase not stated): band gap 2.2 eV (298 K, approximate value).", "Measured on ZnGa2Se4 (defective stannite, I-42m): band gap 2.44 eV (single crystal, 0 K, temperature-dependent optical absorption).", "Measured on ZnGa2Se4 (phase not stated): band gap 2.2 eV (298 K, approximate).", "Measured on ZnGa2Se4 (defective stannite, I-42m): band gap 2.32 eV (single crystal, 298 K, optical absorption)."], "structure": {"cell": {"a": 5.463, "c": 5.635}, "sites": [["Zn", "1a", 0, 0, 0], ["Ga", "2f", 0.5, 0, 0.5], ["Se", "4n", 0.2659, 0.2659, 0.2394]], "relaxed_in": "r²SCAN", "starting_structure": "a calculated one from the Alexandria database"}, "ground_state": {"method": "r²SCAN", "program": "dft", "energy_above_hull_meV_per_atom": 9, "band_gap_eV": 1.68, "magnetic_order": "none"}, "notes_on_the_results": {"notes": ["The remaining notes are on the crystal's structure and ground state.", "The crystal lies 9 meV per atom above another structure of this formula, one from the Materials Project in space group I-4."]}, "run_times": {"this_property": ["HSE06 single point with band energies, 2 runs (7 atoms, 54 k-points): 8 s (bands at 1 k-point) and 15 s (bands at 2 k-points) on 16 vCPUs (AMD EPYC).", "r²SCAN+SOC single point with band energies (7 atoms, 36 k-points, with a search for the band edges over many further k-points): 5 s on 16 vCPUs (AMD EPYC).", "HSE06+SOC single point (7 atoms, 54 k-points): 64 s on 16 vCPUs (AMD EPYC).", "Together these used 25 vCPU-minutes."]}}